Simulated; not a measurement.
{"formula": "TlCeZnSe3", "space_group": "Cmcm", "property": "electric field gradients and quadrupole couplings", "method": {"name": "r²SCAN+rVV10", "program": "dft", "known_error": "In our tests on 74 crystals, none a known magnet or with a U, 83 quadrupole couplings lay typically 10% from the measured ones, but small ones can be far off, and in four salts with nearly degenerate d orbitals Fe's Mössbauer splittings were mostly 1.6 to 3 times too large."}, "notes": ["The gradients are for atoms at rest. Vzz is the tensor's principal value of largest size. A coupling is the size of eQVzz/h, for the isotope's tabulated quadrupole moment Q (Stone, IAEA, INDC(NDS)-0833, 2021). A site's number counts its element's sites in the structure's order.", "Spin–orbit coupling is left out, which can move the gradients at and beside Tl and Ce. In our tests it moved some heavy elements' by next to nothing, and Bi's in Bi₂Se₃ by over half.", "We haven't compared a gradient at Tl with measurement, so the known error doesn't cover it.", "The gradients are those of the magnetic state, whose order, uneven filling of the orbitals or slight distortion can give a site a gradient or an asymmetry that the structure's symmetry forbids. Where it makes a site's atoms differ, the largest is given. An NQR line leaves out the hyperfine field of that order, which would split it.", "The remaining notes are on the crystal's structure and ground state.", "r²SCAN leaves the 4f electron of trivalent Ce at the Fermi level, which can make an insulator a metal. A partly filled 4f shell has several states in r²SCAN, and a calculation can end in one that is up to 0.1 eV per atom above the lowest.", "r²SCAN+rVV10 can choose the wrong magnetic order, or give one to a crystal that really has none."], "caution": "Some of these results are doubtful; see the notes after them.", "values": {"sites": {"Tl": {"Vzz_1e21_V_per_m2": -3.7, "asymmetry": 0.6}, "Ce": {"Vzz_1e21_V_per_m2": null}, "Zn": {"Vzz_1e21_V_per_m2": -3.73, "asymmetry": 0.15, "Vzz_axis": "along c", "isotope": "67Zn", "quadrupole_coupling_size_MHz": 11.0, "highest_NQR_line_MHz": 3.29}, "Se1": {"Vzz_1e21_V_per_m2": -14.4, "asymmetry": 0.99}, "Se2": {"Vzz_1e21_V_per_m2": 15.2, "asymmetry": 0.23}}}, "structure": {"cell": {"a": 4.215, "b": 14.224, "c": 11.293}, "sites": [["Tl", "4c", 0, 0.2507, 0.25], ["Ce", "4a", 0, 0, 0], ["Zn", "4c", 0, 0.5387, 0.25], ["Se", "4c", 0, 0.9349, 0.25], ["Se", "8f", 0, 0.3654, 0.5715]], "relaxed_in": "r²SCAN+rVV10", "starting_structure": "a calculated one from the Open Quantum Materials Database"}, "ground_state": {"method": "r²SCAN+rVV10", "program": "dft", "energy_above_hull_meV_per_atom": 36, "magnetic_order": "antiferromagnetic", "kind_of_order_is_decided_in_this_method": false}, "notes_on_the_results": {"notes": ["In 10²¹ V/m², Vzz comes out as +4.83 (asymmetry 0.23) at Ce. That isn't given as a value, since the f shell may be partly filled, and this calculation can't be relied on for which of its orbitals are filled.", "Where the asymmetry is near 1, Vzz's sign and axis say little.", "The remaining notes are on the crystal's structure and ground state.", "The magnetic order is undecided, since the lowest states are too close to rank with confidence.", "The gap depends on the order: in r²SCAN+rVV10 and on the same k-points, another state, with a net moment of 1.0 μB per formula unit, has a gap that is 0.10 eV narrower.", "Beside the open 4f shell of trivalent Ce, the gap in r²SCAN+rVV10 usually opens at the 4f levels, and one of this size was typically a third of HSE06's in our tests."]}, "run_times": {"this_property": ["r²SCAN+rVV10 single point with electric field gradients (24 atoms, 72 k-points, spin-polarised): 65 s on 16 vCPUs (AMD EPYC)."]}}